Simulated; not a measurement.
{"formula": "DyAg2In", "space_group": "Fm-3m", "property": "optical response and colour of a metal", "method": {"name": "r²SCAN", "program": "our DFT code", "known_error": "In our tests on 21 metals, its reflectance near 633 nm missed the measured one by 4 percentage points in the median, but by 19 to 28 in copper, TiN and AuAl₂, and in an earlier test by 38 in VN."}, "notes": ["The spectrum is that of independent particles, without local fields or spin–orbit coupling. The free electrons' damping isn't calculated, but taken as 0.1 eV. The transitions between bands are smeared by 0.1 eV, and their lifetimes, which would smooth peaks and dips, are left out.", "A reflectance is a flat surface's at normal incidence, and the colour is that of its mirror reflection in daylight. They and ε are means over polarisations. The film is free-standing and has that mean ε, and the sunlight is AM1.5G. The sphere is far smaller than the wavelength, and a value for a range is a mean over photon energy.", "r²SCAN puts the filled d bands of Ag too high, so any transitions from them begin too low, in a true metal by some tenths of an eV. The 4f electrons of Dy are held in the core, so every transition from or to them is missing.", "The lowest plasmon is taken as the first energy at which ε₁ rises through zero with an ε₂ under 2, or under 5 if that zero is sharp. The strongest peak of energy loss can lie far higher. Over 8 eV ε₁ often grazes zero, so the plasmon can be many eV wide, and another zero could have counted. Its energy hasn't been tested against measurement.", "The remaining notes are on the crystal's structure and ground state.", "Dy is calculated as trivalent, with its 4f electrons held in the core, so their moment and levels are left out. Its PAW file is pslibrary's, regenerated with an added f projector that was set by agreement with VASP."], "structure": {"cell": {"a": 6.93}, "sites": [["Dy", "4a", 0, 0, 0], ["Ag", "8c", 0.25, 0.25, 0.25], ["In", "4b", 0.5, 0.5, 0.5]], "relaxed_in": "r²SCAN", "starting_structure": "a measured one from the Crystallography Open Database"}, "values": {"unscreened_plasma_energy_of_free_electrons_eV": 4.93, "lowest_plasmon_eV": 11.81, "interband_onset_eV": null, "reflectance_percent": {"450 nm": 50, "550 nm": 60, "633 nm": 55, "650 nm": 54}, "permittivity_at_633_nm": {"ε1": 0.9, "ε2": 22}, "interband_ε2": {"0.5 eV": 16, "0.75 eV": 14, "1 eV": 24, "1.25 eV": 23, "1.5 eV": 19, "2 eV": 22, "3 eV": 11, "5 eV": 7.2}, "colour_CIELAB": {"L*": 80, "a*": -4, "b*": 9, "C*": 9}, "sunlight_absorbed_by_an_opaque_piece_percent": 43, "daylight_through_a_10_nm_film_percent": 24, "absorption_of_a_small_sphere_in_water_um2_per_um3": {"400 to 700 nm": 18, "700 to 1350 nm": 6.2}, "mean_interband_ε2_from_800_to_2500_nm": 20}, "ground_state": {"method": "r²SCAN", "program": "our DFT code", "energy_above_hull_meV_per_atom": 0, "magnetic_order_without_4f_moments": "none"}, "notes_on_the_results": {"notes": ["The mean ε₁ first rises through zero at 1.47 eV, but with an ε₂ of 21 that is too damped to count as a plasmon. The lowest zero that is sharp, or has little loss, is the plasmon at 11.81 eV.", "Up to 8 eV, the mean ε₂ of the transitions between bands has local peaks of 25 at 1.1 eV and 22 at 2.0 eV. It is already over 1 at 0.3 eV, the lowest energy that is looked at, so no onset is given. A clear window, in which it stays under 1 just above the plasmon, is looked for only where the plasmon lies under 5 eV.", "The absorption of a small sphere of it in water has no strong, clear peak between 0.5 and 5 eV, but rises to 72 μm² per μm³ by 5 eV. The sphere's plasmon needs ε₁ near −3.5 and a small ε₂."]}, "run_times": {"this_property": ["Our DFT code, r²SCAN single point with independent-particle optics (4 atoms, 9×9×9 k-mesh, 30 empty bands): 82 s on 4 vCPUs (AMD EPYC)."]}}